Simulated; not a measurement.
{"formula": "RbTl5Br6", "space_group": "C2/m", "property": "band gap", "method": {"name": "HSE06, without phonons or spin–orbit coupling, but for the values that name the coupling", "program": "dft", "known_error": "In our tests on ten halides of Tl or Pb, HSE06 without spin–orbit coupling missed the measured gap by 0.3 eV on average, either way."}, "notes": ["The change that spin–orbit coupling makes to the gap is from HSE06 made self-consistent with it.", "In our tests on five halides of Tl or Pb, HSE06's gap with the coupling was 0.4 to 1.0 eV narrower than the measured one.", "Coordinates of k are in the reciprocal axes of the conventional cell."], "values": {"band_gap_eV": 3.25, "gap_type": "direct", "valence_top_at": "zone-boundary point k = (0, 1, 0)", "conduction_bottom_at": "zone-boundary point k = (0, 1, 0)", "least_direct_gap_eV": 3.25, "band_gap_with_spin_orbit_eV": 2.98, "least_direct_gap_with_spin_orbit_eV": 2.98}, "structure": {"cell": {"a": 8.134, "b": 14.083, "c": 8.135, "beta": 109.46}, "sites": [["Rb", "2a", 0, 0, 0], ["Tl", "2d", 0, 0.5, 0.5], ["Tl", "4g", 0, 0.3326, 0], ["Tl", "4h", 0, 0.165, 0.5], ["Br", "4i", 0.2558, 0, 0.7509], ["Br", "8j", 0.2462, 0.331, 0.7466]], "relaxed_in": "r²SCAN+rVV10", "starting_structure": "a calculated one from the Alexandria database"}, "ground_state": {"method": "r²SCAN+rVV10", "program": "dft", "energy_above_hull_meV_per_atom": 30, "band_gap_eV": 2.8, "band_gap_with_spin_orbit_eV": 2.54, "magnetic_order": "none"}, "notes_on_the_results": {"notes": ["The valence bands are as high at Γ, to within 0.01 eV."]}, "run_times": {"this_property": ["HSE06 single point with band energies (12 atoms, 3×3×3 k-mesh, bands at 5 k-points): 27 s on 16 vCPUs (Intel Xeon).", "HSE06 single point (12 atoms, 8 k-points): 6 s on 16 vCPUs (AMD EPYC).", "HSE06+SOC single point (12 atoms, 8 k-points): 55 s on 16 vCPUs (AMD EPYC).", "Together these used 23 vCPU-minutes."]}}